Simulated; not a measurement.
{"formula": "RhTe6I3", "space_group": "R-3c", "property": "electronic permittivity and Born charges", "method": {"name": "HSE06 perturbation theory, with the ions held, on the structure from r²SCAN+rVV10", "program": "dft", "known_error": "In our tests of HSE06 on 19 crystals without moments, the electronic permittivity was typically 2% from the measured one, and at worst 35% too low."}, "notes": ["The structure's stability wasn't tested in HSE06.", "The values leave out spin–orbit coupling.", "The remaining notes are on the crystal's structure and ground state.", "Without spin–orbit coupling, a narrow gap in r²SCAN+rVV10 of a compound of Sb, Te, Hg or Tl can be too wide as well as too narrow.", "With spin–orbit coupling a gap in r²SCAN+rVV10 is usually too narrow, so it needn't be nearer the real one than the gap without."], "caution": "Some of these results are doubtful; see the notes after them.", "structure": {"cell": {"a": 15.436, "c": 9.989}, "sites": [["Rh", "6a", 0, 0, 0.25], ["Te", "36f", 0.0679, 0.1635, 0.095], ["I", "18e", 0.7319, 0, 0.25]], "relaxed_in": "r²SCAN+rVV10", "starting_structure": "a calculated one from the Materials Project"}, "values": {"electronic_permittivity": null, "refractive_index": null, "principal_refractive_indices": null, "birefringence": null, "reflectance_below_the_gap": null, "electronic_polarisability_Å3_per_formula_unit": null, "electronic_permittivity_tensor": null, "born_charges_e": null}, "ground_state": {"method": "r²SCAN+rVV10", "program": "dft", "energy_above_hull_meV_per_atom": 0, "magnetic_order": "none"}, "notes_on_the_results": {"notes": ["Those differ slightly, which adds to the error of any difference between the runs, and can by itself fail a check.", "The numbers that follow are only as calculated, and are too unsure to count as results. The response to a field didn't converge with the k-points of our usual mesh, and no finer one was run.", "Electronic permittivity ε∞, with the ions held: 8.86 in the plane of a and b and 14.85 along c, with a mean of 10.85. Well below the gap and above the vibrations, the mean gives a refractive index of 3.295, and the birefringence is 0.877, with the higher index for a field along c.", "Born charges in e, as means over directions: Rh −0.54 (principal values −1.04, −0.30 and −0.30), Te +1.26 (principal values −1.76, +0.03 and +5.51), I −2.34 (principal values −3.43, −3.34 and −0.24).", "Where the gap without exact exchange is narrow or closed, as it is here, HSE06's electronic permittivity can be far off.", "The remaining notes are on the crystal's structure and ground state.", "The ground state's band edges weren't searched for again with spin–orbit coupling, so its gap with that may be too wide."]}, "run_times": {"this_property": ["HSE06 single point (20 atoms, 3×3×3 k-mesh): 62 s on 16 vCPUs (Intel Xeon).", "HSE06 DFPT permittivity and Born charges with their ground state (20 atoms, 3×3×3 k-mesh): 61 min on 32 vCPUs (Intel Xeon).", "r²SCAN DFPT permittivity and Born charges with their ground state (20 atoms, 3×3×3 k-mesh): 4.5 min on 16 vCPUs (Intel Xeon).", "r²SCAN DFPT permittivity and Born charges with their ground state (20 atoms, 32 k-points, 250-point k-mesh for the density and further k-points of its own for the field's response): 9.3 min on 16 vCPUs (Intel Xeon).", "Together these used 37 vCPU-hours."]}}